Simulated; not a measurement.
{"formula": "Rb3Ho2BiS6", "space_group": "C2/m", "property": "Bader charges", "method": {"name": "r²SCAN+rVV10, with Bader's analysis of the density", "program": "our DFT code", "known_error": "In our tests on ten compounds of lanthanides with 4f in the core, our DFT code's charge on the lanthanide was 0.03 to 0.08 e higher than VASP's, and no other element's differed by more."}, "notes": ["A Bader charge is not an oxidation state: in a salt it's usually smaller, and in an alloy it also counts how the atoms share the space.", "Our own script averages the atoms' charges, and gives any maximum of the density on a bond between two like atoms of a non-metal or metalloid to those atoms.", "The values leave out spin–orbit coupling.", "The remaining notes are on the crystal's structure and ground state.", "Ho is calculated as trivalent, with its 4f electrons held in the core, so their moment and levels are left out. Its PAW file is pslibrary's, regenerated with an added f projector that was set by agreement with VASP.", "Without spin–orbit coupling, the gap in r²SCAN+rVV10 of a compound of Pb, Bi or Po can be far wider than the real one, as it is in PbTe and Bi₂Te₃."], "values": {"mean_charges_e": {"Rb": 0.8, "Ho": 1.97, "Bi": 1.39, "S": -1.29}, "mean_basin_volumes_Å3": {"Rb": 27.1, "Ho": 15.5, "Bi": 22.1, "S": 31.9}}, "structure": {"cell": {"a": 7.037, "b": 12.185, "c": 7.953, "beta": 107.15}, "sites": [["Rb", "2a", 0, 0, 0], ["Rb", "4g", 0, 0.3364, 0], ["Ho", "4h", 0, 0.167, 0.5], ["Bi", "2d", 0, 0.5, 0.5], ["S", "4i", 0.2219, 0, 0.6948], ["S", "8j", 0.2369, 0.3285, 0.696]], "relaxed_in": "r²SCAN+rVV10", "starting_structure": "a calculated one from the Alexandria database"}, "ground_state": {"method": "r²SCAN+rVV10", "program": "our DFT code", "energy_above_hull_meV_per_atom": 0, "magnetic_order_without_4f_moments": "none"}, "run_times": {"this_property": ["Our DFT code, r²SCAN+rVV10 single point with Bader charges (12 atoms, 135 k-points): 7 s on 16 vCPUs (AMD EPYC)."]}}